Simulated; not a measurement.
{"formula": "YSc3Sb4", "space_group": "Cmmm", "property": "band gap", "method": {"name": "HSE06, without phonons or spin–orbit coupling, but for the values that name the coupling", "program": "dft", "known_error": "In our tests HSE06 closed several narrow gaps, of up to 0.3 eV, and an optical one of 0.75 eV. A zero can also be false where the real crystal has a lower symmetry."}, "structure": {"cell": {"a": 8.406, "b": 11.894, "c": 4.202}, "sites": [["Y", "2a", 0, 0, 0], ["Sc", "2b", 0.5, 0, 0], ["Sc", "4f", 0.25, 0.25, 0.5], ["Sb", "4h", 0.2603, 0, 0.5], ["Sb", "4i", 0, 0.2552, 0]], "relaxed_in": "r²SCAN+rVV10", "starting_structure": "a calculated one from the Alexandria database"}, "values": {"band_gap_eV": 0.0, "band_gap_with_spin_orbit_eV": 0.0}, "ground_state": {"method": "r²SCAN+rVV10", "program": "dft", "energy_above_hull_meV_per_atom": 14, "band_gap_eV": 0.0, "band_gap_with_spin_orbit_eV": 0.0, "magnetic_order": "none"}, "notes_on_the_results": {"notes": ["When HSE06 is made self-consistent with spin–orbit coupling, there is still no gap."]}, "run_times": {"this_property": ["HSE06 single point with band energies (8 atoms, 105 k-points, bands at 5 k-points): 46 s on 16 vCPUs (Intel Xeon).", "r²SCAN+SOC single point with band energies (8 atoms, 120 k-points, with a search for the band edges over many further k-points): 18 s on 16 vCPUs (Intel Xeon).", "HSE06+SOC single point with band energies (8 atoms, 105 k-points, bands at 1 k-point): 96 s on 32 vCPUs (AMD EPYC).", "r²SCAN single point, 2 runs (8 atoms): 9 s (54 k-points) and 25 s (432 k-points) on 4 vCPUs (Intel Xeon).", "r²SCAN single point with band energies (8 atoms, 240 k-points, bands at 188 k-points): 12 s on 16 vCPUs (Intel Xeon).", "Together these used 74 vCPU-minutes."]}}